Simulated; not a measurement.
{"property": "capture of carriers at a defect's level", "host": "monoclinic HfO₂", "formula": "HfO2", "space_group": "P2_1/c", "defect": "In on a site of Hf next to Sn on a site of Hf", "symbol": "In_Hf–Sn_Hf", "level": "(-1/-2)", "method": "Every value is calculated by DFT, and not measured, in our plane-wave PAW DFT code. Each is under its method's name: the screened hybrid HSE06; DD-r²SCAN, which is r²SCAN with a share of 1/ε∞ = 0.22 of unscreened exact exchange; the middle-range hybrid HISS; or plain r²SCAN, whose gap is too narrow. The cell has 144 sites, on r²SCAN's lattice, with one mean-value k-point and smooth cutoffs centred on 510 eV (HSE06 and HISS) and 540 eV (DD-r²SCAN and r²SCAN). Each charge's start came from a search of many sites, shapes and spins in r²SCAN and HSE06, on an earlier build. HSE06 relaxed those starts. To find two states that a downhill path joins, one charge's structure is then given the other charge and relaxed. Each method relaxed both states at those spins, and followed each along the line through the minima, with closed shells kept unpolarised. Lower electronic states were searched for at both minima's structures, and not at the other points. The points take a looser SCF tolerance than the default, which moved a test's energy by under 0.2 meV. Where the carrier leaves its orbital on the defect, the difference of the two curves is extended as a straight line. Levels have Kumagai and Oba's correction (Phys. Rev. B 89, 195205), and count from that method's own band edges. The ions beyond the cell are added, as a second vibration that a point charge displaces, to the relaxation energies, Huang–Rhys factors, light, barriers and cross-sections. Cross-sections follow Alkauskas, Yan and Van de Walle (Phys. Rev. B 90, 075202), on each method's anharmonic curves. All take HSE06's electron–phonon coupling with the bands within 26 meV of the edge, uncorrected for the cell's charge, and a point charge's Sommerfeld factor at HSE06's harmonic mean mass. That analysis is by our own code. There is no spin–orbit coupling, dispersion term, vibrational entropy or narrowing of the gap by vibrations.", "lab_check": {"result": "This kind missed most of the marks that were set before it was compared with measurements. Only its levels passed. The figures are HSE06's, mostly for Si, Ge and GaN, and no gate oxide or silicon nitride was checked.", "levels": "Passed in HSE06 and DD-r²SCAN, and missed in the other two. 55 of 57 were found, and missed by 0.13 eV on average (10% of the gap), and by up to 0.67. DD-r²SCAN's missed by 0.13, HISS's by 0.18 and r²SCAN's by 0.28. Differences within a host missed by 0.14 eV, which is 90% of their mean size, though those over 0.2 eV had the right sign in 93% of pairs. The only three in oxides (Ga₂O₃ and ZnO) were all about 0.4 eV too shallow (34 to 71% of their depth). HSE06's gaps of GaN and AlN are 8% too narrow, and the other hybrids' 5 to 16% too wide. Oxides' gaps may be further off.", "relaxation_energies": "Missed. 20 were too large by 0.17 eV on average (53% of the measured mean), as an offset and not a factor, and the other hybrids' were larger still. In GaN about 0.07 eV of that comes from how the measured ones are defined. Changes within a host were good to 28%, and those over 0.1 eV had the right sign in 96% of pairs. Ten phonon energies were 37% too low, largely as they leave out the ions beyond the cell.", "light": "Missed. All 16 energies were too low, by 0.45 eV on average (17%; DD-r²SCAN's missed by 12% and HISS's by 11%) and by up to 1.3 in ZnO, though changes over 0.2 eV within a host all had the right sign. Ten widths in GaN were within 11% on average, but their order was unreliable.", "cross_sections": "Missed badly. 30 of 44 got a value. The 16 that release under three times their relaxation energy were off by a median factor of 10, and by up to 10⁵. The other 14 were off by a median factor of about 6,000, and by up to 10¹⁰ or more, nearly all too low, as were all 7 at attractive centres.", "barriers": "Missed. The cross-sections' own had a value for only 11, which missed by 0.02 eV on average, or as much as their size. Of the 16 classical barriers on the curves, 8 were under 0.1 eV, and the rest were 0.12 to 2.3 eV. So a high barrier or a small cross-section here doesn't show that the real capture is slow."}, "known_error": "A random sample, of 69 levels of 25 defects, was repeated in HSE06 in a cell about twice as large, at one k-point. In gaps over 2 eV the levels moved by 0.3% of the gap on average, the relaxation energies by 1.5% of their mean and the barriers by 5% of theirs. In narrower gaps those were 1.3%, 7% and 27%, the last mostly in a few cases. Cross-sections typically moved under twofold, but at worst by over 10⁵ (in Ge). By the later, fuller set of those repeats, about one in nine distances between the minima, and one in seven Huang–Rhys factors, moved by 10% or more. Searching 26 crossings in all coordinates changed their barriers by about 20% of their mean, and lowered 5 by over 0.1 eV. In a small cell, VASP's HSE06 repeated 172 sums of the two relaxation energies to 0.3% of their mean in the wider gaps, and to 0.5% in the narrower. In one more it ended in another electronic state, and was 55% higher. A barrier that rests on an extended curve is rough. Searching 61 defects again, with three times the random moves, found a lower state at 7 of their 183 stable charges (4%).", "definitions": "Q is the mass-weighted distance along the straight line from the higher charge's minimum (x = 0) to the lower's (x = 1). A charge's relaxation energy is its energy at the other's structure above its own minimum. Its phonon energy is from the cell's curvature along Q about that minimum, and its Huang–Rhys factor counts the phonons in its relaxation. A barrier on the curves is the least classical energy at which the two states meet, with the carrier at its band's edge. Tunnelling or a crossing off the line can make a real activation energy far lower, and a repulsive centre's field adds to it. Marcus's is (released − λ)²/4λ, for the mean relaxation energy λ, where the two are within twofold. A capture is inverted if it releases more than the final charge's relaxation energy. Light's energies are vertical ones, between the level and that band's edge. They're given where they lie in the gap and both charges keep the carrier on the defect, and don't show that it glows. A width is at half height, for a Gaussian. It takes one vibration along the line for all those in the cell, and so is narrower than they would give wherever soft and stiff ones both take part. A cross-section is for direct capture by many phonons alone, into one final structure, and is the coefficient over √(3kT/m), with the density-of-states mass. It leaves out capture through excited or hydrogen-like states, other vibrations, Auger capture and light, so a real one can be far larger. The carrier is taken to be in its band, though many oxides trap holes by themselves. A host's atom between the sites, with an empty site beside it, has sometimes just swung aside by about 1 Å, with its bonds whole. A small v is a vacancy.", "notes_with_values_in_HSE06_unless_they_name_another_method": ["In this host HSE06 traps a hole with no defect, about 0.11 eV from its band's edge. So a defect binds one only by as much as its level is deeper than that.", "Some of these results are doubtful; see the notes after them."], "band_gap_eV": {"HSE06": 5.72, "DD-r²SCAN": 6.58, "HISS": 6.58, "r²SCAN": 4.59}, "level_above_valence_band_eV": {"HSE06": 4.9, "DD-r²SCAN": 5.47, "HISS": 5.67, "r²SCAN": 4.13}, "distance_between_the_minima_u½Å": {"HSE06": 2.34, "DD-r²SCAN": 2.46, "HISS": 2.55, "r²SCAN": 2.18}, "longest_move_of_an_atom_Å": {"HSE06": 0.21, "DD-r²SCAN": 0.23, "HISS": 0.24, "r²SCAN": 0.19}, "part_of_each_relaxation_energy_from_ions_beyond_the_cell_eV": 0.28, "states": [{"charge": -1, "net_spin_μB": 0, "structure_in_HSE06": "One In lies on a 7-fold site of Hf, with 7 O at 2.09 to 2.40 Å. One Sn lies on a 7-fold site of Hf, with 7 O at 2.00 to 2.42 Å. Those two atoms are 3.87 Å apart.", "relaxation_energy_eV": {"HSE06": 1.39, "DD-r²SCAN": 1.5, "HISS": 1.6, "r²SCAN": 1.25}, "phonon_energy_meV": {"HSE06": 46, "DD-r²SCAN": 46, "HISS": 47, "r²SCAN": 45}, "Huang_Rhys_factor": {"HSE06": 28.0, "DD-r²SCAN": 30.0, "HISS": 32.0, "r²SCAN": 25.0}}, {"charge": -2, "net_spin_μB": 1, "structure_in_HSE06": "One In lies on a 7-fold site of Hf, with 7 O at 2.07 to 2.49 Å. One Sn lies on a 7-fold site of Hf, with 7 O at 2.03 to 2.55 Å. Those two atoms are 3.82 Å apart.", "relaxation_is_a_rough_one_from_an_extended_curve_in": "HSE06, DD-r²SCAN, HISS and r²SCAN", "relaxation_energy_eV": {"HSE06": 1.14, "DD-r²SCAN": 1.22, "HISS": 1.33, "r²SCAN": 0.93}, "phonon_energy_meV": {"HSE06": 37, "DD-r²SCAN": 37, "HISS": 37, "r²SCAN": 36}, "Huang_Rhys_factor": {"HSE06": 27.0, "DD-r²SCAN": 29.0, "HISS": 31.0, "r²SCAN": 21.0}}], "electron_capture": {"reaction": "In_Hf–Sn_Hf(-1) + e⁻ → In_Hf–Sn_Hf(-2)", "centre": "repulsive", "energy_released_eV": {"HSE06": 0.82, "DD-r²SCAN": 1.11, "HISS": 0.9, "r²SCAN": 0.45}, "barrier_rests_on_an_extended_curve_in": "HSE06, DD-r²SCAN, HISS and r²SCAN", "barrier_on_the_curves_eV": {"HSE06": 0.03, "DD-r²SCAN": 0.0, "HISS": 0.04, "r²SCAN": 0.08}, "Marcus's_barrier_eV": {"HSE06": 0.04, "DD-r²SCAN": 0.01, "HISS": 0.05, "r²SCAN": 0.09}, "absorbed_light_that_frees_the_carrier_eV": {"HSE06": 2.21, "DD-r²SCAN": 2.62, "HISS": 2.5, "r²SCAN": 1.7}, "direct_multiphonon_cross_section_at_300_K_cm²": {"HSE06": 3.3e-16, "DD-r²SCAN": 8.6e-16, "HISS": 2.3e-16, "r²SCAN": 5.8e-17}, "its_range_among_the_hybrids_in_decades": 0.6, "in_HSE06": {"coupling_eV_per_u½Å": 0.082, "coupling_taken_at": "In_Hf–Sn_Hf(-2)", "Sommerfeld_factor_at_300_K": 0.009, "coefficient_at_300_K_cm³_per_s": 3.1e-09, "cross_section_cm²": {"150 K": 8e-17, "450 K": 6.2e-16}, "its_activation_energy_near_300_K_eV": 0.04}}, "hole_capture": {"reaction": "In_Hf–Sn_Hf(-2) + h⁺ → In_Hf–Sn_Hf(-1)", "centre": "attractive", "energy_released_eV": {"HSE06": 4.9, "DD-r²SCAN": 5.47, "HISS": 5.67, "r²SCAN": 4.13}, "barrier_on_the_curves_eV": {"HSE06": "over 2.5", "DD-r²SCAN": "over 2.5", "HISS": "over 2.5"}, "Marcus's_barrier_eV": {"HSE06": "over 2.5", "DD-r²SCAN": "over 2.5", "HISS": "over 2.5", "r²SCAN": 2.13}, "emitted_light_eV": {"HSE06": 3.51, "DD-r²SCAN": 3.96, "HISS": 4.08, "r²SCAN": 2.88}, "its_width_at_0_K_eV": {"HSE06": 0.6, "DD-r²SCAN": 0.62, "HISS": 0.63, "r²SCAN": 0.59}, "doubts_on_the_cross_section": "In HSE06 the capture releases over three times its relaxation energy, where one vibration gives far too little, and other routes usually take over. An attractive centre often captures much faster through its hydrogen-like states.", "direct_multiphonon_cross_section_at_300_K_cm²": {"HSE06": "under 1e-24", "DD-r²SCAN": "under 1e-24", "HISS": "under 1e-24", "r²SCAN": "under 1e-24"}, "in_HSE06": {"coupling_eV_per_u½Å": 0.0068, "coupling_taken_at": "In_Hf–Sn_Hf(-2)", "Sommerfeld_factor_at_300_K": 30.0}}, "agreement_between_methods": {"the_level_lies": {"in the gap's upper half": "HSE06, DD-r²SCAN, HISS and r²SCAN"}, "the_lower_barrier_on_the_curves_is": {"the electron's": "HSE06, DD-r²SCAN, HISS and r²SCAN"}, "the_electron's_capture_is": {"not inverted": "HSE06, DD-r²SCAN, HISS and r²SCAN"}, "the_hole's_capture_is": {"inverted": "HSE06, DD-r²SCAN, HISS and r²SCAN"}, "range_of_λ_among_the_hybrids_as_percent_of_its_mean": 14}, "atoms_in_HSE06": {"orbital_that_takes_the_carrier": "By Löwdin's projections at x = 0.5 and one k-point, which can make like atoms differ, it has 45% on Sn1 (mostly s) and 6% on O4 (mostly p), and 5% on the half of the atoms that is furthest from the defect.", "bonds_and_near_distances_that_change_most_Å_from_-1_to_-2": ["O6–Sn1 2.135 → 2.415", "O4–Sn1 2.104 → 2.319", "O8–Sn1 2.204 → 2.367", "Hf1–O4 2.310 → 2.163", "O13–Sn1 2.424 → 2.549", "O12–In1 2.399 → 2.491"], "columns": "atom | place at x = 0, in Å from the defect's middle | move to x = 1, in Å | moments at x = 0 and 1, in μB | Bader charges likewise", "nearest_atoms": ["In1 | -1.41 -1.30 0.25 | 0.00 -0.03 0.02 | 0.00 0.00 | 2.05 2.04", "Sn1 | 1.41 1.30 -0.25 | -0.09 0.00 0.01 | 0.00 0.41 | 2.61 2.08", "O1 | -0.30 0.30 -0.52 | -0.12 0.01 -0.01 | 0.00 0.06 | -1.33 -1.33", "O2 | 0.33 2.85 0.52 | -0.04 0.09 0.02 | 0.00 0.06 | -1.35 -1.35", "O3 | 0.37 -2.35 0.55 | 0.02 0.00 0.00 | 0.00 0.00 | -1.34 -1.35", "O4 | 2.12 -0.06 1.19 | 0.06 -0.14 0.13 | 0.00 0.08 | -1.38 -1.39", "O5 | 0.70 2.01 -2.12 | -0.01 0.01 -0.04 | 0.00 0.04 | -1.36 -1.36", "O6 | 3.00 2.42 -1.14 | 0.13 0.10 -0.13 | 0.00 0.05 | -1.39 -1.40", "O7 | -2.12 -2.74 -1.21 | 0.00 0.01 -0.01 | 0.00 0.00 | -1.38 -1.39", "O8 | 2.53 -0.21 -1.40 | 0.08 -0.07 -0.04 | 0.00 0.05 | -1.39 -1.39", "O9 | -0.66 -0.58 2.21 | 0.01 -0.01 0.01 | 0.00 0.00 | -1.35 -1.35", "O10 | -3.05 -0.12 1.25 | 0.00 0.00 0.00 | 0.00 0.00 | -1.40 -1.40", "O11 | -2.56 -2.85 1.46 | 0.00 -0.01 -0.01 | 0.00 0.00 | -1.39 -1.39", "O12 | -2.63 -0.16 -1.47 | -0.06 0.02 -0.04 | 0.00 0.01 | -1.39 -1.39", "O13 | 2.64 2.44 1.50 | 0.04 0.05 0.06 | 0.00 0.04 | -1.39 -1.39", "Hf1 | 1.02 -1.68 2.42 | 0.03 0.01 0.01 | 0.00 0.01 | 2.76 2.76", "Hf2 | 1.89 3.50 -2.81 | 0.03 -0.01 -0.01 | 0.00 0.01 | 2.77 2.75", "Hf3 | 4.11 0.91 -2.38 | -0.01 0.01 0.01 | 0.00 0.02 | 2.77 2.77"]}, "curves_in_HSE06": {"columns": "x | Q in u½Å | the cell's energy in eV above its own minimum, of In_Hf–Sn_Hf(-1) | of In_Hf–Sn_Hf(-2). Brackets mark a point that the curve leaves out, as one charge's electrons are changing their state there or before it, and a dash one that wasn't obtained.", "points": ["-1.18 | -2.76 | 2.641 | –", "-0.91 | -2.12 | 1.434 | –", "-0.63 | -1.46 | 0.629 | –", "-0.33 | -0.78 | 0.166 | (1.203)", "0.00 | 0.00 | 0.000 | (0.798)", "0.25 | 0.58 | 0.080 | 0.482", "0.50 | 1.17 | 0.305 | 0.221", "0.75 | 1.75 | 0.652 | 0.056", "1.00 | 2.34 | 1.106 | 0.000", "1.40 | 3.26 | 2.011 | 0.139", "1.82 | 4.26 | 3.213 | 0.592", "2.28 | 5.32 | 4.693 | 1.390", "2.77 | 6.46 | 6.492 | 2.590"]}, "host_crystal": {"primitive_cell_Å": ["5.1136 0.0000 -0.0068", "0.0000 5.1816 0.0000", "-0.8647 0.0000 5.2237"], "supercell_matrix": [[-1, 2, -1], [1, 2, 1], [2, -1, -1]], "nearest_image_Å": 12.4, "means_over_directions_in_r²SCAN": {"optical_permittivity": 4.55, "static_permittivity": 17.6, "mean_longitudinal_optical_phonon_meV": 83}, "masses_of_one_band_and_valley_in_HSE06": {"electron": {"density_of_states": 1.6, "harmonic_mean": 1.3}, "hole": {"density_of_states": 3.1, "harmonic_mean": 2.7}}}, "notes_on_the_results": {"notes_with_values_in_HSE06_unless_they_name_another_method": ["This In_Hf–Sn_Hf(-1) lies 0.07 eV above the lowest that was found at that charge, and so is metastable. The level between the two charges' lowest states is at 4.97 eV from the valence band's edge.", "In_Hf–Sn_Hf(-2) is never the lowest charge (a negative U), by at least 0.26 eV: -1 and -3 are equal at 4.71 eV from the valence band's edge.", "In the search for starts this pair at -2 lay above its separated parts at every Fermi level, so there it isn't bound, and would last only while they can't move."]}, "run_times": ["HSE06 relaxation and search for lower electronic states in our DFT code, 4 runs (144 atoms): 33 to 41 s each on one H100.", "HSE06 in our DFT code: both charges' relaxations, the points of both curves, and the searches for lower electronic states (144 atoms): 198 s on one H100.", "HSE06 relaxation of the perfect supercell, and band edges in the primitive cell, in our DFT code (144 atoms): 19 s on one H200.", "HSE06 electron–phonon couplings with the band edges in our DFT code (144 atoms): 161 s on one H100.", "DD-r²SCAN in our DFT code: both charges' relaxations, the points of both curves, and the searches for lower electronic states (144 atoms): 258 s on one H100.", "DD-r²SCAN relaxation of the perfect supercell, and band edges in the primitive cell, in our DFT code (144 atoms): 17 s on one H200.", "HISS in our DFT code: both charges' relaxations, the points of both curves, and the searches for lower electronic states (144 atoms): 278 s on one H100.", "HISS relaxation of the perfect supercell, and band edges in the primitive cell, in our DFT code (144 atoms): 49 s on one H200.", "r²SCAN in our DFT code: both charges' relaxations, the points of both curves, and the searches for lower electronic states (144 atoms): 921 s on 32 vCPUs (AMD EPYC 9755).", "r²SCAN relaxation of the perfect supercell, and band edges in the primitive cell, in our DFT code (144 atoms): 20 s on 32 vCPUs (AMD EPYC)."]}